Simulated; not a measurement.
{"formula": "Mg2Co3Sb", "space_group": "R-3m", "property": "relaxed structure and formation energy", "method": {"name": "r²SCAN", "program": "dft", "known_error": "On magnetic metals in our tests, it missed measured formation enthalpies by 0.08 eV per atom and volumes by 2% on average. Its competing phases and elements may have used any of our builds. Put on one zero, their energies agreed within 0.13 meV per atom in nine of ten, but about one magnetic run in fifty ended in another state."}, "notes": ["A learned potential took the relaxation's first steps, and DFT finished it. No distortion of lower symmetry was looked for, except any that an order of spins or orbitals brings, so the crystal may be unstable against one.", "The values with spin–orbit coupling rest on a further run, with no atom moved and the spins started along c. All the others leave it out.", "The hull is built from a list of measured and predicted phases of these elements, in the same method. Most of those were relaxed by a learned potential and then loosely by DFT, which in a few left the potential's cell as it was.", "In our tests the cohesive energies of 22 transition metals missed by 0.4 eV per atom on average, and a compound carries its elements' errors in proportion.", "The states at the Fermi level are averaged over about 0.1 eV.", "Our list of phases has no other structure of this formula, so none was compared.", "r²SCAN puts the magnetic metals Cr, Fe and Co too low in energy beside many of their compounds, so one that has been made can seem unstable, most of all where that element is among its competing phases. In our tests, the formation energies of CoSb, Co₂P, Zr₂Co, HfCo₂, FeGe, FeSi and Cr₃Si lay about 0.1 to 0.2 eV per atom above measured ones, but those of Pt's alloys with Cr or Fe (CrPt₃, FePt, FePt₃ and Fe₃Pt) lay about as far below.", "r²SCAN can give a metal moments that are too large, or that the real one lacks, and can choose the wrong order."], "structure": {"cell": {"a": 5.032, "c": 12.588}, "sites": [["Mg", "6c", 0, 0, 0.3846], ["Co", "9d", 0.5, 0, 0.5], ["Sb", "3a", 0, 0, 0]], "relaxed_in": "r²SCAN", "before_relaxation": {"source": "a guess, made by putting other elements into a structure that a learned potential had relaxed, and scaling its cell", "space_group": "R-3m", "cell": {"a": 5.224, "c": 11.698}, "sites": [["Mg", "6c", 0, 0, 0.3752], ["Co", "9d", 0.5, 0, 0.5], ["Sb", "3a", 0, 0, 0]]}}, "values": {"formation_energy_eV_per_atom": 0.008, "energy_above_hull_meV_per_atom": 223, "cohesive_energy_eV_per_atom": 3.35, "band_gap_eV": 0.0, "states_at_fermi_level_per_eV_per_atom": 0.42, "unenhanced_sommerfeld_coefficient_mJ_per_K2_per_mol_of_atoms": 0.98, "density_g_per_cm3": 6.26, "volume_Å3_per_atom": 15.34, "magnetic_order": "antiferromagnetic", "kind_of_order_is_decided_in_this_method": true, "net_moment_μB_per_formula_unit": 0.0, "formation_energy_with_spin_orbit_eV_per_atom": 0.009, "band_gap_with_spin_orbit_eV": 0.0, "states_at_fermi_level_with_spin_orbit_per_eV_per_atom": 0.43, "dimensions_of_bonding": 3, "is_polar": false, "nearest_neighbours_Å": {"Co–Co": 2.52, "Co–Sb": 2.55, "Mg–Mg": 2.9}, "neighbours": {"Mg": "4 Mg (1 at 2.90 and 3 at 3.18 Å), 9 Co (6 at 2.91 and 3 at 3.10 Å) and 3 Sb at 2.98 Å", "Co": "4 Co at 2.52 Å, 2 Sb at 2.55 Å and 6 Mg (4 at 2.91 and 2 at 3.10 Å) [icosahedron]", "Sb": "6 Co at 2.55 Å and 6 Mg at 2.98 Å [icosahedron]"}, "lowest_mixture_of_other_formulas": [{"formula": "Co", "share_of_atoms": 0.5}, {"formula": "Mg3Sb2", "space_group": "Ia-3", "share_of_atoms": 0.417, "formation_energy_eV_per_atom": -0.517, "structure_is_from": "the Materials Project"}, {"formula": "Mg", "share_of_atoms": 0.083}], "energy_above_that_mixture_meV_per_atom": 223}, "notes_on_the_results": {"notes": ["The formation energy is relative to hcp Mg, ferromagnetic fcc Co (lower in r²SCAN than its usual form) and rhombohedral Sb.", "The Mg₃Sb₂ in the mixture lies 21 meV per atom below its usual form, which is in space group P-3m1 (COD 1539534)."]}, "run_times": {"relaxation_and_ground_state": ["The learned potential PET-OMat, first guess at the structure, which DFT may not use (6 atoms): 9 s on 4 vCPUs (AMD EPYC).", "r²SCAN single point, 9 runs: from 7 s (6 atoms, 8×8×8 k-mesh, light settings) to 25 s (6 atoms, 1,024 k-points, spin-polarised) on 4 vCPUs (AMD EPYC), summing to 2.5 min.", "r²SCAN single point, 9 runs (12 atoms, spin-polarised): from 12 s (512 k-points) to 37 s (500 k-points) on 16 vCPUs (AMD EPYC), summing to 2.7 min.", "r²SCAN relaxation, 3 runs (spin-polarised): from 12 s (6 atoms, 432 k-points, 6 steps) to 35 s (12 atoms, 242 k-points, 9 steps) on 16 vCPUs (AMD EPYC), summing to 62 s.", "r²SCAN single point with band energies (12 atoms, 512 k-points, bands at 150 k-points, spin-polarised): 27 s on 16 vCPUs (AMD EPYC).", "r²SCAN single point with density of states (12 atoms, 108 k-points, 864-point k-mesh for the density of states, spin-polarised): 14 s on 16 vCPUs (AMD EPYC).", "r²SCAN+SOC single point with density of states (12 atoms, 108 k-points, 864-point k-mesh for the density of states): 44 s on 16 vCPUs (AMD EPYC).", "Together these used 93 vCPU-minutes."]}}